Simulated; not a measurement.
{"material": "amorphous Al₁O₀.₃₃N₀.₇₈ on monolayer WS₂", "family": "amorphous insulators on monolayer channels", "design": {"channel": "WS2", "host": "Al", "guest": null, "share": 0.4, "nitrogen": 0.7}, "what": "one periodic stack of amorphous Al₁O₀.₃₃N₀.₇₈ and monolayer WS₂, with two interfaces", "formula": "Al72W12H8N58O25S24", "method": "A stack is periodic, with one perfect trigonal prismatic sheet of 12 formula units between the two faces of a film of the insulator. The film was melted and quenched alone by the learned potential PET-MAD, with every mass set to 25 u, and four hydrogens on each face, which extra anions balance (two H₂O in an oxide). Restraints kept it within 21 Å, the anions apart, and each hydrogen on an anion near its face. That potential, with D3's dispersion, laid the sheet on the film and set the stack's height. Then r²SCAN+rVV10 relaxed its atoms for up to about eight steps at Γ, and r²SCAN at one other k-point lined up the sheet and the film's middle by the potentials at their atoms. The insulator's edges are medians over 6 cells of the glass alone, which PET-MAD quenched and r²SCAN relaxed. They are from PBE0 with 1/ε∞ of exact exchange, in one snapshot of PET-MAD's zero-point and 300 K vibrations. The sheet is cut from the 2H crystal, as r²SCAN+rVV10 relaxes that. Its edges are the free sheet's in HSE06, each moved as spin–orbit coupling moves r²SCAN's. The code is our DFT code, but for the crystal, the spin–orbit shifts and the glass's ε∞, which are VASP's.", "check_against_measurements": {"summary": "This method failed its check, against 20 barriers for holes by photoemission on MoS₂ and WS₂ of one or more layers. A change of insulator was 1.31 eV off (root mean square), where 0.5 was allowed and predicting no change gives 1.28. The values were 1.0 eV off, and the worst, one each of TiO₂ and ZnO, 2.5 eV. Three changes of channel on silica were 0.95 eV off, against 0.57. Six conduction edges by internal photoemission were from 0.4 eV too low to 1.4 eV too high. These figures are from before hydrogen was tethered to the anions in the melt. The channel's gap, which the barrier for electrons subtracts, is unchecked, as are the density, the permittivity and the bonds.", "properties": {}}, "caveats": ["The barriers rest on the dipoles of the film's faces, which the potential and the assumed amount of hydrogen set, and the standard errors leave that out. The potential feels no long-range field, and nothing keeps a film unpolarised. So a stack's barriers are for the film's middle, between faces whose own can differ by 2 eV. An insulator that is grown on a sheet may meet it quite differently, and its screening of the sheet's gap isn't included.", "A stack has a gap if r²SCAN gives it over 0.3 eV at its one k-point. The others are averaged in, and the mean is unsound if they are the majority.", "By our own rule, a cell is partly crystallised if its cations' strongest Bragg peak is over half a perfect crystal's. Glassy ones have 0.15 to 0.4 of it, and some lie between.", "The hybrid's gaps of these glasses can miss those of real films by about 2 eV either way. Silica's is 9.9 eV against a measured 8.9 (Afanas'ev and Stesmans, 2000).", "The quick quench leaves defects in some films, such as molecules of water, or silicon with under four anions."], "this_stack": {"electron_barrier_ev": 1.468, "hole_barrier_ev": 0.81, "r2scan_gap_at_one_k_point_ev": 1.195}, "mean_of_all_stacks": {"electron_barrier_ev": 1.183, "hole_barrier_ev": 1.091, "percent_with_a_gap": 100.0}, "partly_crystallised": false, "strongest_bragg_peak_of_the_cations": 0.198, "closest_pair_across_without_hydrogen": {"atoms": "S–Al", "angstrom": 2.72}, "hydrogens_on_no_anion": 0, "quench_ps": 13.8, "structure_from_learned_potential": {"lattice_angstrom": [[10.97, 0.0, 0.0], [-5.485, 9.5, 0.0], [0.0, 0.0, 26.089]], "sites_fractional": [["W", 0.1531, 0.6779, 0.0667], ["S", 0.8201, 0.3468, 0.0063], ["S", 0.8151, 0.3444, 0.1264], ["W", 0.3195, 0.0118, 0.0648], ["S", 0.9866, 0.6783, 0.0067], ["S", 0.9864, 0.6793, 0.1266], ["W", 0.1493, 0.1748, 0.0644], ["S", 0.821, 0.8454, 0.0054], ["S", 0.8212, 0.8501, 0.1263], ["W", 0.3196, 0.5124, 0.065], ["S", 0.9852, 0.1805, 0.0049], ["S", 0.9843, 0.1763, 0.1247], ["W", 0.4866, 0.8457, 0.064], ["S", 0.1512, 0.5117, 0.0065], ["S", 0.1562, 0.5112, 0.127], ["W", 0.4865, 0.3448, 0.0646], ["S", 0.1519, 0.0095, 0.0049], ["S", 0.1548, 0.013, 0.1253], ["W", 0.6541, 0.6806, 0.0655], ["S", 0.3165, 0.3435, 0.0061], ["S", 0.3157, 0.3409, 0.1226], ["W", 0.8189, 0.0124, 0.0647], ["S", 0.4871, 0.6774, 0.0046], ["S", 0.4869, 0.6811, 0.1239], ["W", 0.6518, 0.1785, 0.0653], ["S", 0.3173, 0.843, 0.0052], ["S", 0.3221, 0.8467, 0.125], ["W", 0.8197, 0.5127, 0.0665], ["S", 0.4863, 0.1786, 0.0047], ["S", 0.485, 0.1789, 0.1248], ["W", 0.987, 0.8462, 0.0662], ["S", 0.6556, 0.5138, 0.006], ["S", 0.6508, 0.513, 0.1248], ["W", 0.9855, 0.3455, 0.0667], ["S", 0.6533, 0.0129, 0.0044], ["S", 0.6517, 0.0116, 0.1248], ["Al", 0.4725, 0.1912, 0.5353], ["Al", 0.5233, 0.1237, 0.397], ["Al", 0.343, 0.1423, 0.7378], ["N", 0.1869, 0.9393, 0.631], ["N", 0.2131, 0.5607, 0.2735], ["Al", 0.5509, 0.4305, 0.4805], ["O", 0.6446, 0.9939, 0.3345], ["N", 0.7292, 0.6296, 0.721], ["Al", 0.4668, 0.944, 0.4987], ["N", 0.1887, 0.5532, 0.7816], ["O", 0.3791, 0.0016, 0.7132], ["Al", 0.5893, 0.8624, 0.5836], ["O", 0.7419, 0.7395, 0.2443], ["O", 0.7232, 0.915, 0.8281], ["N", 0.4841, 0.9286, 0.6172], ["O", 0.6083, 0.7262, 0.6148], ["Al", 0.702, 0.0713, 0.8413], ["Al", 0.6502, 0.3233, 0.7651], ["Al", 0.0885, 0.6357, 0.5124], ["N", 0.7795, 0.0068, 0.5834], ["N", 0.8571, 0.4904, 0.7603], ["N", 0.9271, 0.4543, 0.2533], ["Al", 0.587, 0.5851, 0.2556], ["O", 0.2322, 0.7139, 0.6851], ["N", 0.4843, 0.412, 0.9061], ["N", 0.1073, 0.0121, 0.4564], ["Al", 0.5641, 0.5798, 0.5726], ["N", 0.331, 0.7428, 0.3691], ["Al", 0.6691, 0.1294, 0.6016], ["N", 0.6491, 0.6202, 0.5083], ["Al", 0.7841, 0.1364, 0.7354], ["Al", 0.2065, 0.8633, 0.6937], ["N", 0.5592, 0.0028, 0.4337], ["O", 0.8048, 0.7138, 0.8393], ["Al", 0.9788, 0.9212, 0.7232], ["O", 0.5403, 0.2091, 0.5995], ["O", 0.6285, 0.0906, 0.5262], ["O", 0.1539, 0.2711, 0.4321], ["Al", 0.1734, 0.0831, 0.8274], ["Al", 0.343, 0.6121, 0.3217], ["Al", 0.9398, 0.67, 0.3849], ["O", 0.1538, 0.3963, 0.8879], ["Al", 0.6285, 0.7695, 0.4784], ["Al", 0.9133, 0.0103, 0.5383], ["Al", 0.0054, 0.4576, 0.7692], ["N", 0.6552, 0.5067, 0.6147], ["N", 0.6181, 0.1999, 0.2448], ["Al", 0.5263, 0.8618, 0.387], ["Al", 0.8813, 0.3471, 0.3925], ["O", 0.8754, 0.026, 0.7317], ["Al", 0.2548, 0.4755, 0.2234], ["N", 0.1031, 0.8429, 0.3544], ["O", 0.8841, 0.7461, 0.4378], ["Al", 0.5733, 0.0699, 0.2914], ["N", 0.2104, 0.7053, 0.569], ["Al", 0.3189, 0.6305, 0.5347], ["N", 0.5187, 0.4306, 0.4137], ["Al", 0.5154, 0.9525, 0.6884], ["Al", 0.2643, 0.1953, 0.4515], ["N", 0.4297, 0.5095, 0.2168], ["O", 0.628, 0.3226, 0.4984], ["Al", 0.034, 0.2102, 0.8702], ["Al", 0.1735, 0.6368, 0.4206], ["N", 0.3687, 0.5137, 0.5695], ["N", 0.1065, 0.2936, 0.2373], ["O", 0.3263, 0.1876, 0.2357], ["N", 0.6565, 0.1523, 0.7819], ["O", 0.0408, 0.792, 0.7262], ["N", 0.3541, 0.1173, 0.4099], ["O", 0.021, 0.0384, 0.8797], ["Al", 0.1688, 0.1245, 0.6475], ["N", 0.8726, 0.9259, 0.3581], ["Al", 0.1457, 0.9182, 0.5097], ["Al", 0.7715, 0.597, 0.7892], ["N", 0.1603, 0.1033, 0.7169], ["N", 0.4721, 0.8409, 0.7515], ["Al", 0.8456, 0.6876, 0.505], ["Al", 0.8037, 0.3533, 0.5113], ["Al", 0.8982, 0.6204, 0.7055], ["N", 0.4111, 0.0274, 0.3251], ["O", 0.7681, 0.6045, 0.3529], ["O", 0.687, 0.2905, 0.3796], ["N", 0.9685, 0.2873, 0.743], ["Al", 0.052, 0.1647, 0.7581], ["N", 0.8036, 0.955, 0.4762], ["Al", 0.4485, 0.9978, 0.7926], ["O", 0.6406, 0.4509, 0.2391], ["Al", 0.3434, 0.1588, 0.3411], ["N", 0.5306, 0.6279, 0.3188], ["Al", 0.0396, 0.9594, 0.3248], ["Al", 0.1396, 0.2867, 0.3653], ["Al", 0.9867, 0.2786, 0.5896], ["Al", 0.6298, 0.4202, 0.3653], ["N", 0.7064, 0.0839, 0.6729], ["N", 0.4469, 0.6034, 0.8292], ["N", 0.1732, 0.5342, 0.4817], ["Al", 0.4992, 0.2739, 0.2529], ["Al", 0.1915, 0.9329, 0.418], ["N", 0.9607, 0.2647, 0.3437], ["Al", 0.4655, 0.545, 0.3866], ["N", 0.398, 0.5341, 0.7035], ["Al", 0.0697, 0.3321, 0.4776], ["Al", 0.5288, 0.4833, 0.7337], ["O", 0.2838, 0.4662, 0.3662], ["N", 0.5961, 0.4427, 0.7989], ["O", 0.4944, 0.3152, 0.3196], ["Al", 0.5297, 0.7948, 0.815], ["Al", 0.2686, 0.8459, 0.334], ["Al", 0.7051, 0.738, 0.3539], ["Al", 0.8211, 0.4892, 0.5948], ["Al", 0.7357, 0.0841, 0.4726], ["N", 0.8868, 0.8629, 0.6571], ["Al", 0.2542, 0.4648, 0.824], ["N", 0.342, 0.9983, 0.5281], ["Al", 0.1688, 0.1682, 0.2562], ["Al", 0.7157, 0.6888, 0.6567], ["Al", 0.5078, 0.3224, 0.6395], ["N", 0.5837, 0.7362, 0.4096], ["Al", 0.8402, 0.0145, 0.6516], ["N", 0.1635, 0.7835, 0.4611], ["Al", 0.3148, 0.902, 0.5912], ["N", 0.9931, 0.5387, 0.3918], ["Al", 0.0365, 0.3945, 0.2832], ["N", 0.5089, 0.3034, 0.7117], ["N", 0.8934, 0.5522, 0.5241], ["Al", 0.1275, 0.6148, 0.6302], ["N", 0.3763, 0.2841, 0.5087], ["N", 0.1634, 0.2534, 0.815], ["Al", 0.9975, 0.8189, 0.6145], ["N", 0.4943, 0.7917, 0.5182], ["O", 0.8656, 0.1847, 0.8669], ["O", 0.8276, 0.0404, 0.259], ["N", 0.1741, 0.1561, 0.3298], ["Al", 0.8739, 0.896, 0.8408], ["N", 0.5078, 0.9383, 0.8516], ["Al", 0.329, 0.654, 0.7331], ["Al", 0.8359, 0.0656, 0.3254], ["N", 0.0356, 0.9694, 0.251], ["Al", 0.5353, 0.5103, 0.849], ["N", 0.8317, 0.3158, 0.5819], ["Al", 0.3177, 0.4634, 0.6399], ["O", 0.0059, 0.9623, 0.7921], ["Al", 0.2721, 0.3175, 0.5558], ["N", 0.9578, 0.6241, 0.6381], ["Al", 0.8511, 0.9103, 0.2333], ["N", 0.1288, 0.4481, 0.6328], ["N", 0.3274, 0.0734, 0.8043], ["Al", 0.0522, 0.3192, 0.6818], ["N", 0.9712, 0.8551, 0.5453], ["N", 0.3205, 0.2873, 0.6228], ["N", 0.0712, 0.2316, 0.5362], ["N", 0.0177, 0.17, 0.6421], ["Al", 0.9212, 0.9292, 0.4314], ["Al", 0.7539, 0.377, 0.2327], ["N", 0.8738, 0.2745, 0.4606], ["H", 0.0273, 0.2412, 0.2115], ["H", 0.4409, 0.4505, 0.1896], ["H", 0.0783, 0.9179, 0.2324], ["H", 0.9926, 0.5581, 0.2466], ["H", 0.4973, 0.3296, 0.9145], ["H", 0.4578, 0.9183, 0.8859], ["H", 0.1427, 0.4503, 0.9148], ["H", 0.428, 0.4265, 0.9332]]}, "structure_after_r2scan": {"lattice_angstrom": [[10.97, 0.0, 0.0], [-5.485, 9.5, 0.0], [0.0, 0.0, 26.089]], "sites_fractional": [["W", 0.1429, 0.7304, 0.0706], ["S", 0.8098, 0.399, 0.0104], ["S", 0.8062, 0.3964, 0.1307], ["W", 0.3095, 0.0644, 0.0688], ["S", 0.9761, 0.7295, 0.01], ["S", 0.9761, 0.7314, 0.1306], ["W", 0.1404, 0.2286, 0.067], ["S", 0.8093, 0.8969, 0.0096], ["S", 0.8123, 0.9017, 0.1299], ["W", 0.3101, 0.5645, 0.0688], ["S", 0.9734, 0.232, 0.0083], ["S", 0.9761, 0.2285, 0.1291], ["W", 0.4759, 0.8976, 0.0689], ["S", 0.1412, 0.5636, 0.0101], ["S", 0.1458, 0.5625, 0.1313], ["W", 0.4771, 0.3983, 0.0682], ["S", 0.142, 0.0613, 0.0078], ["S", 0.1439, 0.0661, 0.1282], ["W", 0.6425, 0.731, 0.0703], ["S", 0.3094, 0.3981, 0.0079], ["S", 0.3052, 0.3926, 0.1261], ["W", 0.8086, 0.0652, 0.0688], ["S", 0.4773, 0.7311, 0.0088], ["S", 0.4751, 0.7314, 0.1294], ["W", 0.6419, 0.2299, 0.0693], ["S", 0.3075, 0.8955, 0.0092], ["S", 0.3105, 0.8992, 0.1299], ["W", 0.808, 0.5653, 0.0704], ["S", 0.4768, 0.2307, 0.0085], ["S", 0.4761, 0.2314, 0.1286], ["W", 0.9771, 0.8974, 0.0693], ["S", 0.6449, 0.5674, 0.0093], ["S", 0.6394, 0.5637, 0.1298], ["W", 0.976, 0.3969, 0.0706], ["S", 0.6418, 0.0643, 0.0085], ["S", 0.6418, 0.0632, 0.1294], ["Al", 0.4635, 0.1716, 0.5353], ["Al", 0.5565, 0.1625, 0.4242], ["Al", 0.3464, 0.1248, 0.7374], ["N", 0.1921, 0.9243, 0.6297], ["N", 0.2203, 0.6155, 0.28], ["Al", 0.5475, 0.4162, 0.4773], ["O", 0.6378, 0.9911, 0.333], ["N", 0.7336, 0.6138, 0.7201], ["Al", 0.4809, 0.9344, 0.5003], ["N", 0.1933, 0.5347, 0.7823], ["O", 0.384, 0.9851, 0.7121], ["Al", 0.5956, 0.8465, 0.5835], ["O", 0.7393, 0.7446, 0.2359], ["O", 0.7209, 0.8986, 0.8268], ["N", 0.4889, 0.9145, 0.6157], ["O", 0.6125, 0.709, 0.6139], ["Al", 0.7007, 0.0554, 0.8402], ["Al", 0.6495, 0.3049, 0.765], ["Al", 0.088, 0.6156, 0.5103], ["N", 0.7864, 0.9887, 0.5824], ["N", 0.8621, 0.4768, 0.7604], ["N", 0.9275, 0.4608, 0.2563], ["Al", 0.5864, 0.5919, 0.2517], ["O", 0.2358, 0.696, 0.6833], ["N", 0.5281, 0.4232, 0.9097], ["N", 0.1157, 0.9937, 0.4509], ["Al", 0.5669, 0.563, 0.5715], ["N", 0.3375, 0.7448, 0.3715], ["Al", 0.6725, 0.1122, 0.6016], ["N", 0.6506, 0.6019, 0.5065], ["Al", 0.7874, 0.1186, 0.7357], ["Al", 0.2124, 0.8469, 0.6921], ["N", 0.5749, 0.0045, 0.4367], ["O", 0.7703, 0.6789, 0.8412], ["Al", 0.9818, 0.9023, 0.7243], ["O", 0.5451, 0.1985, 0.5964], ["O", 0.6435, 0.0803, 0.5281], ["O", 0.1639, 0.2614, 0.4302], ["Al", 0.1638, 0.0514, 0.8226], ["Al", 0.358, 0.6234, 0.3234], ["Al", 0.9437, 0.6561, 0.3799], ["O", 0.1556, 0.3716, 0.887], ["Al", 0.6324, 0.7554, 0.477], ["Al", 0.9187, 0.9899, 0.5374], ["Al", 0.0097, 0.4439, 0.7705], ["N", 0.6586, 0.491, 0.6135], ["N", 0.618, 0.1995, 0.2435], ["Al", 0.5291, 0.8662, 0.3874], ["Al", 0.8863, 0.337, 0.3947], ["O", 0.886, 0.0137, 0.7347], ["Al", 0.2469, 0.5109, 0.23], ["N", 0.0978, 0.8232, 0.3499], ["O", 0.884, 0.7271, 0.435], ["Al", 0.5539, 0.0558, 0.2877], ["N", 0.2116, 0.6894, 0.5668], ["Al", 0.3223, 0.616, 0.5336], ["N", 0.5147, 0.4164, 0.4107], ["Al", 0.5188, 0.934, 0.688], ["Al", 0.2693, 0.1768, 0.4462], ["N", 0.4179, 0.5333, 0.218], ["O", 0.615, 0.2799, 0.486], ["Al", 0.0302, 0.1877, 0.8667], ["Al", 0.1831, 0.6276, 0.4185], ["N", 0.3721, 0.4976, 0.568], ["N", 0.1198, 0.3267, 0.2498], ["O", 0.3302, 0.2251, 0.2286], ["N", 0.6573, 0.1357, 0.7806], ["O", 0.047, 0.7747, 0.723], ["N", 0.3679, 0.0985, 0.4075], ["O", 0.0092, 0.0137, 0.8771], ["Al", 0.1715, 0.1094, 0.648], ["N", 0.8743, 0.9188, 0.3562], ["Al", 0.1493, 0.8982, 0.5044], ["Al", 0.7714, 0.5769, 0.7872], ["N", 0.1619, 0.084, 0.7177], ["N", 0.4725, 0.8221, 0.7509], ["Al", 0.8479, 0.6695, 0.5021], ["Al", 0.8011, 0.3264, 0.5119], ["Al", 0.9032, 0.6046, 0.7045], ["N", 0.3698, 0.9853, 0.3027], ["O", 0.7683, 0.5924, 0.3504], ["O", 0.7002, 0.2983, 0.385], ["N", 0.9707, 0.2762, 0.7407], ["Al", 0.0614, 0.162, 0.7531], ["N", 0.8117, 0.9379, 0.4753], ["Al", 0.4477, 0.9779, 0.7904], ["O", 0.6334, 0.4514, 0.2379], ["Al", 0.3495, 0.1257, 0.3381], ["N", 0.5376, 0.6254, 0.3178], ["Al", 0.0444, 0.9519, 0.3226], ["Al", 0.1446, 0.2761, 0.3634], ["Al", 0.9901, 0.2597, 0.5877], ["Al", 0.6298, 0.4097, 0.3618], ["N", 0.7113, 0.0627, 0.6728], ["N", 0.4519, 0.5884, 0.8315], ["N", 0.1774, 0.519, 0.4799], ["Al", 0.4951, 0.2698, 0.2501], ["Al", 0.2022, 0.9107, 0.4117], ["N", 0.9611, 0.2565, 0.3469], ["Al", 0.4669, 0.5366, 0.3845], ["N", 0.3982, 0.5136, 0.703], ["Al", 0.0774, 0.3175, 0.4766], ["Al", 0.5296, 0.4648, 0.7337], ["O", 0.2843, 0.4606, 0.3601], ["N", 0.5956, 0.425, 0.7983], ["O", 0.4963, 0.2907, 0.3185], ["Al", 0.5272, 0.7772, 0.8152], ["Al", 0.248, 0.7967, 0.318], ["Al", 0.7087, 0.7317, 0.3546], ["Al", 0.8239, 0.4736, 0.5938], ["Al", 0.7482, 0.0688, 0.4736], ["N", 0.8916, 0.8481, 0.6569], ["Al", 0.2622, 0.447, 0.8243], ["N", 0.346, 0.9804, 0.526], ["Al", 0.1743, 0.1829, 0.2587], ["Al", 0.7202, 0.673, 0.6562], ["Al", 0.5102, 0.3074, 0.6388], ["N", 0.5835, 0.7289, 0.4087], ["Al", 0.845, 0.9978, 0.651], ["N", 0.1584, 0.7611, 0.4589], ["Al", 0.3169, 0.885, 0.5895], ["N", 0.0088, 0.5263, 0.3814], ["Al", 0.0373, 0.4255, 0.3], ["N", 0.5111, 0.2859, 0.7104], ["N", 0.8876, 0.5273, 0.5213], ["Al", 0.131, 0.5996, 0.6283], ["N", 0.3781, 0.2682, 0.5062], ["N", 0.1604, 0.2274, 0.8131], ["Al", 0.0027, 0.8041, 0.6133], ["N", 0.5007, 0.7777, 0.5181], ["O", 0.8652, 0.1719, 0.8649], ["O", 0.8317, 0.0468, 0.2592], ["N", 0.1846, 0.1468, 0.3302], ["Al", 0.8642, 0.8701, 0.8396], ["N", 0.5073, 0.9226, 0.851], ["Al", 0.3314, 0.635, 0.7326], ["Al", 0.8313, 0.0622, 0.3255], ["N", 0.041, 0.9807, 0.2488], ["Al", 0.5705, 0.5249, 0.8506], ["N", 0.8354, 0.3004, 0.5826], ["Al", 0.3192, 0.4459, 0.6389], ["O", 0.9978, 0.9084, 0.7938], ["Al", 0.2741, 0.3012, 0.5542], ["N", 0.9611, 0.6084, 0.6362], ["Al", 0.8547, 0.9176, 0.233], ["N", 0.1327, 0.4334, 0.6297], ["N", 0.3251, 0.0506, 0.8031], ["Al", 0.0469, 0.3091, 0.6789], ["N", 0.9768, 0.837, 0.5429], ["N", 0.3224, 0.2701, 0.6213], ["N", 0.0757, 0.2133, 0.5348], ["N", 0.0211, 0.1571, 0.6427], ["Al", 0.9283, 0.9132, 0.4288], ["Al", 0.7524, 0.3792, 0.2347], ["N", 0.8813, 0.2614, 0.4615], ["H", 0.0262, 0.2736, 0.2306], ["H", 0.39, 0.4317, 0.2095], ["H", 0.0914, 0.9388, 0.229], ["H", 0.983, 0.5657, 0.2485], ["H", 0.5244, 0.3296, 0.9054], ["H", 0.4517, 0.9062, 0.8837], ["H", 0.1373, 0.4271, 0.911], ["H", 0.4378, 0.4037, 0.9272]]}, "definitions": "The barrier for holes is the channel's valence edge less the insulator's, and that for electrons is the insulator's conduction edge less the channel's. By our own rule, the glass's valence edge passes over one filled level for every 20 anions, which in oxides usually puts it 0.2 to 0.7 eV under the highest, and with nitrogen can put it further. Its conduction edge passes over up to as many empty levels that are spread over fewer than ten atoms.", "run_times": ["r²SCAN and HSE06 on the channel in our DFT code, 2 runs (3 to 12 atoms): 22 to 28 s each on 16 vCPUs (AMD EPYC, Intel Xeon).", "melt, quench and vibrations of the glass with PET-MAD, 6 runs (135 atoms): 2,981 to 3,969 s each on 4 vCPUs (AMD EPYC).", "r²SCAN relaxation of the glass in our DFT code, 6 runs (135 atoms): 101 to 313 s each on 16 vCPUs (AMD EPYC, Intel Xeon).", "levels of the glass in our DFT code, once with HSE06 and twice with dielectric-dependent PBE0, 6 runs (135 atoms): 125 to 267 s each on 16 vCPUs (AMD EPYC).", "melt and quench of the film with PET-MAD, 16 runs (163 atoms): 945 to 3,179 s each on 4 vCPUs (AMD EPYC, Intel Xeon).", "relaxation of the sheet on the film with PET-MAD and D3, 16 runs (199 atoms): 283 to 2,265 s each on 4 vCPUs (AMD EPYC, Intel Xeon).", "r²SCAN+rVV10 relaxation of the stack in our DFT code, 16 runs (199 atoms): 60 to 195 s each on 16 vCPUs (AMD EPYC, Intel Xeon)."]}